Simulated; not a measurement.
{"material": "amorphous Ge₁₄Sb₅Te₈₁", "family": "selector and phase-change alloys", "design": {"base": "Te", "second": "Sb", "second_percent": 5, "third": "Ge", "third_percent": 14, "fourth": null, "fourth_percent": 0}, "nominal_atomic_percent": {"Ge": 14.0, "Sb": 5.0, "Te": 81.0}, "method": "One cell of this glass, which learned potentials quenched from the melt and DFT then relaxed. One cell's values scatter about the glass's. The melts were cooled under a load, which was chosen to bring six trial glasses near their measured densities. So fast a quench leaves more disorder than a real glass has, and the composition may really crystallise or unmix. VASP then calculated the cells in r²SCAN+rVV10 at one k-point, without spin. A learned potential proposes how the ions follow a strain or a field, and directions in which it slides are pinned. That can leave one cell's modulus a fifth too high. The moduli are Voigt's averages, an upper bound. Neighbours are counted within 0.4 Å of the sum of their covalent radii but not across four-membered rings, and their means are over the atoms. The mean bond length averages each kind of bond's median. The formation energy is from the elements' crystals and molecules, with no correction. The electrons' responses are plain r²SCAN's. The spectrum is of independent electrons on a finer mesh, with the empty bands raised by HSE06's shift. Tauc's line is fitted where α is 100,000 to 400,000 per cm. The index is at 1550 nm, from that spectrum alone. The index leaves out the defects' absorption, below the Tauc gap or under 0.25 eV in r²SCAN. A nearly gapless cell's index can be a fifth from the others'.", "check_against_measurements": {"summary": "Against measurements on chalcogenide films and glasses, this method's mean error, and its root-mean-square error in a change, were: density 3% low and 4% (32 cases, and 1 with no value); Young's modulus 14% low and 20% (32 cases); index 7% high and 11% (18 cases); dielectric constant κ 4% high and 24% (8 cases, and 2 with no value); Tauc gap 22% low and 29% (27 cases). Over amorphous materials of all sorts, they were 1% high and 2% for 50 bond lengths, and 1% high and 13% for 53 coordination numbers. Between like materials the Tauc gap did no better than predicting no change. There were too few cases to judge dielectric constant κ. No formation energy or thermal conductivity was compared.", "properties": {"density": {"bar": "met", "least_change_taken_as_resolved": "10%"}, "Young's modulus": {"bar": "missed, with an error in a change of 20%, against a bar of 13% and 44% for predicting no change", "least_change_taken_as_resolved": "22%"}, "refractive index": {"bar": "missed, with an error in a change of 11%, against a bar of 3.5% and 22% for predicting no change", "least_change_taken_as_resolved": "13%"}, "mean bond length": {"bar": "missed, with an error in a change of 2.7% among films, against a bar of 2% and 22% for predicting no change", "least_change_taken_as_resolved": "4%"}, "mean coordination number": {"bar": "missed, with an error in a change of 13% (15% among films), against a bar of 10% and 69% for predicting no change", "least_change_taken_as_resolved": "17%"}}, "failed": {"Tauc gap, between like materials": "an error in a change of 29%, against a bar of 9% and 24% for predicting no change"}}, "atoms_in_the_cell": {"Ge": 14, "Sb": 4, "Te": 79}, "density_g_per_cm3": 5.513, "youngs_modulus_gpa": 18.549, "mean_coordination": 2.495, "mean_bond_length_angstrom": 2.767, "formation_energy_ev_per_atom": 0.083, "refractive_index": 4.506, "tauc_gap_ev": 0.759, "bulk_modulus_gpa": 13.409, "shear_modulus_gpa": 7.306, "hse06_gap_between_levels_at_gamma_ev": 1.012, "failures": ["It gave no response to a field. Its Born charges missed their sum rule by over 0.1 e an atom, as a stalled run's can, and it is left out."], "structure_from_the_learned_potential": {"cubic_cell_side_angstrom": 14.929, "positions_angstrom": {"Ge": [[10.324, 9.847, 4.716], [5.353, 1.455, 13.35], [3.077, 14.664, 0.37], [3.239, 6.176, 11.417], [4.559, 12.779, 12.583], [6.863, 7.959, 10.739], [6.015, 12.717, 10.576], [2.373, 9.494, 6.502], [0.204, 6.33, 4.692], [8.225, 9.553, 1.785], [2.03, 13.465, 6.469], [2.227, 5.966, 7.806], [14.483, 6.05, 12.688], [6.866, 5.019, 12.977]], "Sb": [[13.982, 11.341, 6.402], [11.63, 1.322, 6.761], [9.739, 5.973, 2.846], [6.907, 14.847, 2.733]], "Te": [[5.711, 3.286, 3.188], [10.477, 14.374, 8.605], [2.94, 10.828, 12.225], [6.576, 10.052, 7.335], [5.409, 13.115, 0.153], [5.574, 3.259, 7.426], [12.533, 5.108, 11.226], [1.061, 4.17, 13.731], [12.982, 13.091, 14.307], [11.643, 0.985, 11.347], [10.489, 12.772, 2.024], [2.672, 0.291, 8.51], [13.189, 9.499, 11.395], [7.602, 12.251, 3.62], [7.616, 3.825, 0.233], [5.503, 6.851, 2.474], [2.699, 5.922, 1.572], [4.112, 2.268, 0.553], [1.297, 11.354, 8.287], [13.544, 4.329, 6.196], [0.037, 4.817, 1.698], [12.021, 8.385, 6.026], [3.287, 0.127, 12.339], [11.475, 3.897, 1.825], [12.301, 7.175, 3.426], [9.356, 1.491, 3.099], [1.429, 10.909, 4.5], [13.178, 6.932, 14.826], [0.111, 13.288, 2.437], [10.396, 11.984, 6.18], [4.878, 11.429, 3.929], [10.629, 13.08, 12.766], [7.451, 14.854, 13.624], [0.189, 0.806, 9.581], [11.709, 10.216, 2.551], [0.168, 9.335, 0.628], [4.471, 6.916, 9.235], [11.62, 8.992, 13.6], [2.768, 5.251, 5.277], [8.913, 1.838, 11.723], [0.407, 7.799, 7.101], [4.851, 13.063, 6.27], [8.472, 8.576, 8.672], [1.143, 7.766, 11.533], [7.251, 4.887, 8.963], [10.24, 3.257, 14.229], [8.735, 6.241, 11.641], [2.559, 14.569, 3.417], [14.118, 14.127, 6.068], [2.285, 3.726, 11.072], [13.159, 2.354, 13.173], [1.652, 11.842, 0.581], [4.798, 10.698, 9.392], [8.123, 8.547, 4.363], [8.373, 11.675, 10.938], [1.812, 8.373, 2.738], [0.449, 4.192, 8.707], [1.261, 2.231, 2.824], [5.153, 0.752, 4.83], [7.11, 9.906, 12.653], [9.725, 3.527, 8.711], [0.997, 2.632, 5.589], [5.942, 3.103, 11.423], [14.046, 0.51, 0.609], [7.968, 13.715, 7.574], [6.662, 4.763, 5.372], [12.071, 7.433, 9.684], [0.434, 12.448, 12.631], [9.151, 11.536, 14.818], [9.182, 7.376, 0.492], [5.536, 9.39, 1.363], [4.86, 6.628, 13.435], [11.631, 10.667, 8.316], [11.809, 0.168, 4.206], [9.256, 2.55, 5.876], [10.948, 5.738, 7.285], [6.18, 0.057, 9.283], [14.133, 13.198, 10.145], [4.182, 7.868, 5.183]]}}, "structure_relaxed_by_dft": {"cubic_cell_side_angstrom": 15.168, "positions_angstrom": {"Ge": [[11.036, 10.165, 4.66], [5.246, 1.612, 13.62], [2.856, 14.81, 0.34], [3.467, 6.313, 11.499], [4.375, 13.155, 12.711], [7.046, 8.199, 10.859], [6.001, 12.895, 10.862], [2.727, 9.738, 6.661], [0.674, 6.491, 4.588], [8.386, 9.651, 1.554], [2.011, 13.722, 6.929], [2.338, 5.964, 7.942], [14.877, 5.936, 12.691], [6.948, 5.182, 13.148]], "Sb": [[14.28, 11.516, 6.463], [11.228, 1.66, 6.499], [9.769, 6.258, 2.883], [6.556, 14.871, 2.693]], "Te": [[5.443, 3.2, 2.952], [10.908, 14.971, 8.61], [2.813, 11.164, 12.17], [6.692, 10.819, 7.608], [5.207, 13.295, 0.035], [5.852, 3.445, 7.459], [12.647, 5.31, 11.446], [1.207, 3.875, 13.389], [13.299, 13.333, 14.599], [11.854, 1.099, 11.928], [10.629, 13.075, 2.447], [2.653, 0.332, 8.794], [13.721, 9.7, 11.255], [7.304, 12.58, 4.033], [7.438, 4.068, 0.231], [5.802, 6.863, 2.393], [2.404, 5.815, 1.347], [3.874, 2.279, 0.626], [1.332, 11.419, 8.344], [13.533, 4.506, 6.643], [15.039, 4.716, 1.391], [12.362, 8.329, 5.927], [3.143, 0.298, 12.563], [11.374, 4.007, 2.063], [12.474, 6.815, 3.57], [9.023, 1.144, 2.849], [1.512, 10.876, 4.527], [13.705, 6.695, 14.993], [0.079, 13.312, 2.639], [10.867, 12.198, 6.305], [4.516, 11.878, 4.062], [10.967, 13.96, 13.293], [7.279, 0.009, 13.879], [0.084, 0.961, 9.661], [12.355, 10.879, 2.537], [15.14, 9.289, 0.44], [4.96, 7.097, 9.486], [12.818, 9.691, 13.864], [2.867, 4.939, 5.425], [8.814, 1.944, 12.061], [0.739, 7.89, 6.98], [4.651, 13.4, 6.437], [8.488, 9.018, 8.817], [1.249, 7.748, 11.539], [7.601, 4.906, 9.194], [10.203, 3.329, 14.751], [8.83, 6.402, 11.759], [2.544, 14.749, 3.36], [14.554, 14.419, 5.818], [2.741, 3.811, 11.089], [13.003, 2.517, 13.993], [1.369, 11.891, 0.541], [4.676, 10.968, 9.627], [8.67, 9.206, 4.147], [8.274, 11.868, 11.571], [1.938, 8.205, 2.84], [0.276, 4.369, 8.713], [1.228, 2.068, 3.059], [4.985, 1.006, 4.764], [6.867, 9.92, 12.896], [9.996, 3.448, 9.043], [0.968, 2.783, 5.779], [6.128, 3.134, 11.588], [14.248, 0.375, 0.984], [8.516, 13.497, 8.151], [7.139, 4.537, 5.29], [12.317, 7.624, 9.863], [0.361, 12.804, 12.599], [9.075, 11.903, 0.361], [9.553, 7.635, 0.417], [5.727, 9.455, 1.531], [4.91, 6.727, 13.644], [12.111, 10.994, 8.512], [12.217, 0.117, 4.36], [8.531, 1.593, 5.531], [11.096, 5.66, 7.605], [6.366, 14.947, 9.326], [14.265, 13.609, 10.275], [5.469, 6.994, 5.179]]}}, "run_times": ["melt and quench on a learned NEP in LAMMPS, and an anneal on PET-MAD-S 1.6, 6 runs (97 to 102 atoms): 1,028 to 1,379 s each on 4 vCPUs (AMD EPYC).", "r²SCAN+rVV10 relaxation in VASP, 6 runs (97 to 102 atoms): 1,617 to 3,005 s each on 16 vCPUs (AMD EPYC, Intel Xeon).", "r²SCAN response to a field in VASP, 2 runs (97 to 102 atoms): 5,044 to 7,239 s each on 16 vCPUs (AMD EPYC).", "r²SCAN+rVV10 elastic constants in VASP, 6 runs (97 to 102 atoms): 841 to 2,002 s each on 16 vCPUs (AMD EPYC, Intel Xeon).", "HSE06 levels in VASP, 4 runs (97 to 102 atoms): 176 to 230 s each on 16 vCPUs (AMD EPYC, Intel Xeon).", "r²SCAN optical spectrum in VASP, 4 runs (97 to 102 atoms): 527 to 794 s each on 16 vCPUs (AMD EPYC, Intel Xeon).", "r²SCAN response to a field in VASP, with no result, 2 runs: 9,783 to 21,460 s each on 16 vCPUs (AMD EPYC)."]}